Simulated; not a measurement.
{"formula": "Hf3Fe8Zn", "space_group": "R3m", "property": "magnetocrystalline anisotropy and orbital moments", "method": {"name": "r²SCAN with spin–orbit coupling, in the projected form, by second variation, summed by tetrahedra, without the spins' canting", "program": "dft", "known_error": "On 20 ferromagnetic metals in our tests, given their measured structures and orders, it had the measured easy direction for 16 and the anisotropy constant within a factor of two for 10, but another order can reverse its sign. r²SCAN has no unique form for spins that can tilt. On 60 random magnets with small cells, in the DFT code but with smearing, older PAW data and coarser k-meshes, the spin–orbit part in its multicollinear form, which we trust less, differed from the projected form's by a median of 21%, and had the other sign for 6."}, "notes": ["The anisotropy field is 2K/M, the magnetic hardness is √(K/μ₀M²), and the bound on the energy product is for a coercivity as large as that field.", "The anisotropy is for 0 K, and includes the dipolar energy. We haven't tested the orbital moments against measurements.", "An element's sites are numbered as they come in the structure.", "The remaining notes are on the crystal's structure and ground state.", "r²SCAN puts the magnetic metals Cr, Fe and Co too low in energy beside many of their compounds, so one that has been made can seem unstable, most of all where that element is among its competing phases.", "r²SCAN can give a metal moments that are too large, or that the real one lacks, and can choose the wrong order."], "caution": "Some of these results are doubtful; see the notes after them.", "structure": {"cell": {"a": 4.917, "c": 24.064}, "sites": [["Hf", "3a", 0, 0, 0], ["Hf", "3a", 0, 0, 0.1276], ["Hf", "3a", 0, 0, 0.5072], ["Fe", "3a", 0, 0, 0.3152], ["Fe", "3a", 0, 0, 0.815], ["Fe", "9b", 0.1661, 0.8339, 0.3983], ["Fe", "9b", 0.1674, 0.8326, 0.8989], ["Zn", "3a", 0, 0, 0.6297]], "relaxed_in": "r²SCAN", "starting_structure": "a calculated one from the Alexandria database"}, "values": {"anisotropy_constant_MJ_per_m3": 0.16, "anisotropy_energy_meV_per_magnetic_atom": 0.021, "easy_axis": "c", "direction_is_clear_of_the_k_point_error": true, "anisotropy_field_T": 0.37, "magnetic_hardness_parameter": 0.41, "bound_on_the_energy_product_kJ_per_m3": 206, "spin_magnetisation_T": 1.07, "orbital_moments_μB": {"spins along c": {"Hf1": -0.051, "Hf2": -0.037, "Hf3": -0.048, "Fe1": 0.063, "Fe2": 0.058, "Fe3": 0.05, "Fe4": 0.047, "Zn": -0.002}, "spins along a": {"Hf1": -0.055, "Hf2": -0.044, "Hf3": -0.041, "Fe1": 0.052, "Fe2": 0.043, "Fe3": 0.051, "Fe4": 0.053, "Zn": -0.002}}}, "ground_state": {"method": "r²SCAN", "program": "dft", "energy_above_hull_meV_per_atom": 42, "magnetic_order": "ferrimagnetic"}, "notes_on_the_results": {"notes": ["Spin–orbit coupling is added to the collinear state by second variation. In r²SCAN the spin moments within atomic spheres are Hf1 −0.56, Hf2 −0.57, Hf3 −0.52, Fe1 2.45, Fe2 2.44, Fe3 2.44, Fe4 2.43, Zn −0.11 μB. The magnetic atoms are taken to be those of Fe1, Fe2, Fe3 and Fe4.", "The easy axis is c. Spins at right angles to it, along a, cost 0.0206 meV per magnetic atom more, so K = 0.157 MJ/m³, to within about 0.034 from the k-points and how they are summed.", "In meV per magnetic atom, the energy along a less that along c is made of +0.0131 from spin–orbit coupling in second variation with smearing, +0.0074 from removing the smearing and +0.0001 from the dipolar fields between the atoms (without a sample's shape). Half the change in each element's spin–orbit energy is Hf +0.0445, Fe −0.0328, Zn −0.0028. That splits what two elements cause together equally between them, and would add up to the first part if second order were exact. The shares leave out what removing the smearing adds, so they are at best a rough guide to which element causes the anisotropy.", "Orbital moments are means over a site's atoms, projected on orthogonalised (Löwdin) atomic orbitals, in second variation, and positive where parallel to the atom's spin.", "The elements' parts nearly cancel, so second variation may be far off a self-consistent result.", "The dipolar part is summed over the spin density of the run without spin–orbit coupling. It leaves out each atom's field on itself, taking an atom to be all the points that lie nearest to it.", "In its projected form, r²SCAN sees the spin density only along the direction that is being tested, so a tilt of the spins away from that direction has no exchange field. Symmetry lets the spins cant when they lie along some of these directions. The projected form leaves out the energy of that canting, which can exceed the whole anisotropy, and reverse its sign.", "The finest k-mesh has 6,912 points. The directions' energies are summed on it by tetrahedra, which have no smearing but converge more slowly with the k-mesh. The density, the spin and orbital moments and the elements' shares have a Gaussian smearing of 0.1 eV. The PAW data and the cutoff, of 561 eV, are the defaults of the DFT code."]}, "run_times": {"this_property": ["r²SCAN single point (12 atoms, 256 k-points, spin-polarised): 47 s on 8 vCPUs (Intel Xeon).", "NumPy and SciPy, dipolar sum over the spin density: 8 s on 8 vCPUs (Intel Xeon).", "r²SCAN single point with force-theorem magnetic anisotropy, continued from the converged state, 2 runs (12 atoms, 256 k-points, spin-polarised): 6.5 min (2,048-point k-mesh for the non-self-consistent bands) and 16 min (6,912-point k-mesh for the non-self-consistent bands) on 8 vCPUs (Intel Xeon).", "Together these used 3.1 vCPU-hours."]}}